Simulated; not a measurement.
{"formula": "PtSiSb", "space_group": "P2_1/c", "property": "lattice thermal conductivity", "of": {"temperature_K": 300}, "method": {"name": "the phonons' Boltzmann equation with three-phonon, four-phonon and isotope scattering, and wave-like tunnelling between branches, on forces from r²SCAN", "program": "The DFT code, phono3py 4.13 and FourPhonon 1.3, with our own scripts for the force constants", "known_error": "In our test of r²SCAN near 300 K on 44 crystals that are bonded in three dimensions, it lay typically 13% above single crystals' measured values and 50% above polycrystals', and one in ten was off by a factor of 2."}, "notes": ["The conductivity is a mean over directions, for the perfect lattice as it is at 0 K, whether or not that survives to this temperature.", "The force constants were fitted to the forces in 118 randomly displaced supercells, without the long-range forces of Born charges, for which the crystal's gap in r²SCAN is too narrow.", "The strongest bonds set the cubic forces' share, which says little of a loosely held atom.", "The carriers' medians are weighted by the heat that each mode carries, and that of the free path needn't be the product of the other two. These medians follow whichever modes still carry the heat, so more scattering can raise them.", "Branches are counted from the lowest at each wavevector.", "The phonons' mesh has 729 wavevectors, and a listed mode's share of the heat is that of all its equivalent wavevectors together. The modes nearest Γ also stand for the longer waves that the mesh misses, so their shares, and those of the lowest frequencies, depend on the mesh.", "The grains' walls are taken to scatter every phonon. The values by axis within one grain include tunnelling.", "The crystal is taken as perfectly ordered, and any mixing of its elements on one kind of site, as in a solid solution, would usually lower the conductivity, and greatly if their masses differ widely.", "Wavevectors q are in the reciprocal axes of the conventional cell.", "The values leave out spin–orbit coupling."], "caution": "The crystal's structure or ground state is in some doubt; see the notes after the results.", "structure": {"cell": {"a": 6.414, "b": 6.357, "c": 6.422, "beta": 115.39}, "sites": [["Pt", "4e", 0.212, 0.0159, 0.211], ["Si", "4e", 0.151, 0.1398, 0.8311], ["Sb", "4e", 0.3385, 0.6217, 0.1473]], "relaxed_in": "r²SCAN", "starting_structure": "a calculated one from the Alexandria database"}, "values": {"conductivity_W_per_m_K": 21, "conductivity_by_axis_W_per_m_K": {"a": 19, "b": 25, "c": 22}, "principal_conductivities_W_per_m_K": [16, 22, 25], "isotopically_pure_conductivity_W_per_m_K": 21, "conductivity_in_100_nm_grains_W_per_m_K": 9.1, "conductivity_by_axis_within_one_100_nm_grain_W_per_m_K": {"a": 8.2, "b": 11, "c": 8.8}, "frequency_below_which_heat_is_carried_in_100_nm_grains_cm-1": {"50%": 75, "90%": 123}, "percent_of_heat_by_the_lowest_three_branches_in_100_nm_grains": 63, "lattice_thermal_diffusivity_mm2_per_s": 11, "isochoric_heat_capacity_MJ_per_m3_K": 1.92, "heat_carriers": {"median_free_path_nm": 140, "median_speed_km_per_s": 2.4, "median_lifetime_ps": 55, "percent_of_heat_capacity_that_carries_half_the_heat": 1.9}, "frequency_below_which_heat_is_carried_cm-1": {"50%": 61, "90%": 104}, "percent_of_heat_by_frequency_cm-1": {"0 to 20": 6, "20 to 40": 18, "40 to 60": 25, "60 to 80": 27, "80 to 100": 13, "100 to 120": 6, "120 to 140": 2, "over 140": 3}, "percent_of_heat_by_branch": {"1": 31, "2": 25, "3": 23, "4": 5, "5": 4, "6": 2, "7 to 36": 11}, "modes_that_carry_the_most_heat": [{"branch": 3, "at": "q = (1/9, 0, −1/9)", "equivalent_wavevectors": 2, "frequency_cm-1": 33, "speed_km_per_s": 4.6, "lifetime_ps": 200, "percent_of_heat": 1.9}, {"branch": 3, "at": "q = (0, 1/9, 1/9)", "equivalent_wavevectors": 4, "frequency_cm-1": 42, "speed_km_per_s": 4.8, "lifetime_ps": 100, "percent_of_heat": 1.7}, {"branch": 1, "at": "q = (0, 1/9, 0)", "equivalent_wavevectors": 2, "frequency_cm-1": 14, "speed_km_per_s": 2.4, "lifetime_ps": 740, "percent_of_heat": 1.7}, {"branch": 3, "at": "q = (0, 1/9, 0)", "equivalent_wavevectors": 2, "frequency_cm-1": 32, "speed_km_per_s": 5.3, "lifetime_ps": 120, "percent_of_heat": 1.4}, {"branch": 3, "at": "q = (1/9, 1/9, 0)", "equivalent_wavevectors": 4, "frequency_cm-1": 42, "speed_km_per_s": 4.7, "lifetime_ps": 82, "percent_of_heat": 1.3}, {"branch": 2, "at": "q = (1/9, 1/9, −1/9)", "equivalent_wavevectors": 4, "frequency_cm-1": 27, "speed_km_per_s": 3.0, "lifetime_ps": 190, "percent_of_heat": 1.2}, {"branch": 3, "at": "q = (1/9, 1/9, −1/9)", "equivalent_wavevectors": 4, "frequency_cm-1": 47, "speed_km_per_s": 5.0, "lifetime_ps": 67, "percent_of_heat": 1.2}, {"branch": 1, "at": "q = (0, 1/9, 1/9)", "equivalent_wavevectors": 4, "frequency_cm-1": 23, "speed_km_per_s": 3.0, "lifetime_ps": 180, "percent_of_heat": 1.1}], "heat_capacity_weighted_anharmonic_linewidth_percent_of_frequency": 0.5, "cubic_forces_at_classical_thermal_displacements_percent_of_harmonic": 14, "four_phonon_percent_of_heat_carrying_phonons_scattering": 4, "tunnelling_percent_of_conductivity": 0}, "ground_state": {"method": "r²SCAN", "program": "dft", "energy_above_hull_meV_per_atom": 9, "magnetic_order": "none"}, "notes_on_the_results": {"notes": ["The direction of the lowest principal value lies 19° from the normal to b and c.", "The conductivity would be 4% higher without four-phonon scattering, and unchanged in the relaxation-time approximation.", "Our own correction for the longest sound waves, which phono3py's mesh samples poorly, gives 10% of the conductivity.", "By the fitted force constants, the lowest optical mode at Γ is 73 cm⁻¹, moving the atoms mostly along c, with 47% of its kinetic energy on Pt and 46% on Sb; and the lowest mode of the waves that double the cell, at q = (1/2, 0, 0), is 46 cm⁻¹, moving the atoms mostly along c, with 58% of its kinetic energy on Pt and 34% on Sb. A mode can be low because its atoms are heavy, so these shares needn't show which atom is held most loosely.", "A separate calculation of its harmonic spectrum, by frozen waves, found no imaginary mode at its own wavevectors.", "The remaining notes are on the crystal's structure and ground state.", "The crystal lies 9 meV per atom above another structure of this formula, a measured one (COD 1536208) in space group Pbca.", "Without spin–orbit coupling, a narrow gap in r²SCAN of a compound of Sb, Te, Hg or Tl can be too wide as well as too narrow."]}, "run_times": {"this_property": ["Drawing of randomly displaced supercells: 2 s on 4 vCPUs (Intel Xeon).", "r²SCAN single point, 122 runs: from 14 s (36 atoms, 3×3×3 k-mesh) to 2.6 min (60 atoms, 72 k-points) on 16 vCPUs, summing to 76 min.", "phono3py and FourPhonon, phonon Boltzmann transport with three-phonon scattering and randomly sampled four-phonon processes, after a fit of force constants to given forces (12 atoms, 729 three-phonon q-points): 5.4 min on 16 vCPUs (AMD EPYC).", "Together these used 22 vCPU-hours."]}}